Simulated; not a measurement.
{"formula": "Mg2Ag3Ga3", "space_group": "Pmmm", "property": "Bader charges", "method": {"name": "r²SCAN, with Bader's analysis of the density", "program": "our DFT code", "known_error": "In our tests on over 100 crystals, our DFT code's and VASP's mean charges of an element differed by 0.01 e in the median, and by about 0.3 e at most, in perchlorates, where our DFT code's match a calculation with all the electrons."}, "notes": ["Sites are numbered by element in the order of the structure's list, and are given only where an element's atoms differ by 0.05 e or more.", "A Bader charge is not an oxidation state: in a salt it's usually smaller, and in an alloy it also counts how the atoms share the space.", "Our own script averages the atoms' charges, and gives any maximum of the density on a bond between two like atoms of a non-metal or metalloid to those atoms.", "Electrons between the atoms, as in an electride, count as an atom's unless the density has a maximum there."], "values": {"mean_charges_e": {"Mg": 1.59, "Ag": -0.63, "Ga": -0.43}, "charges_of_unlike_sites_e": {"Ag1": -0.6, "Ag2": -0.69, "Ag3": -0.6}, "mean_basin_volumes_Å3": {"Mg": 6.0, "Ag": 21.8, "Ga": 20.5}}, "structure": {"cell": {"a": 4.065, "b": 4.182, "c": 8.175}, "sites": [["Mg", "2q", 0, 0, 0.2497], ["Ag", "1b", 0.5, 0, 0], ["Ag", "1d", 0.5, 0, 0.5], ["Ag", "1e", 0, 0.5, 0], ["Ga", "1g", 0, 0.5, 0.5], ["Ga", "2t", 0.5, 0.5, 0.2523]], "relaxed_in": "r²SCAN", "starting_structure": "a calculated one from the Alexandria database"}, "ground_state": {"method": "r²SCAN", "program": "our DFT code", "energy_above_hull_meV_per_atom": 41, "magnetic_order": "none"}, "run_times": {"this_property": ["Our DFT code, r²SCAN single point with Bader charges (8 atoms, 648 k-points): 23 s on 4 vCPUs (AMD EPYC)."]}}